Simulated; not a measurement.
{"formula": "Ba2CuSi2O7", "space_group": "P-42_1m", "property": "Raman spectrum", "method": {"name": "harmonic modes at Γ, from force constants by displacements in r²SCAN, and Born charges and Raman tensors by perturbation theory in PBEsol, with Placzek's formula for a powder's areas at 532 nm and 300 K, off resonance", "program": "The DFT code, with our own scripts for the modes, their symmetries and their areas", "known_error": "In our tests on 11 magnets with a gap, ten of them with a U, half of 62 measured Raman lines were met within 1.2%, and nine in ten within 3.8%."}, "notes": ["Strongest means of largest area. Widths aren't calculated, and a narrow line may stand taller.", "At third order the DFT code takes a magnet only in a GGA without a U, whose gap is usually far too narrow, and the response may then be several times too large. So the lines' areas, the permittivity and any longitudinal frequency are unsettled, and nothing that rests on them counts as a value.", "Only a few kinds of bond are examined in naming a mode's motion, so it may also stretch others.", "Scattering by magnons is left out.", "The remaining notes are on the crystal's structure and ground state.", "r²SCAN can choose the wrong magnetic order, or give one to a crystal that really has none."], "caution": "Some of these results are doubtful; see the notes after them.", "values": {"lines_allowed_by_symmetry": 45, "strongest_line_cm-1": null, "strongest_line_percent_of_area": null, "strongest_line_efficiency_1e-9_per_cm_per_sr": null, "total_efficiency_1e-9_per_cm_per_sr": null, "lines": [{"frequency_cm-1": 58, "symmetry": "B1", "area_percent_of_strongest": null, "kinetic_energy_and_motion": "Ba 96%"}, {"frequency_cm-1": 73, "symmetry": "E", "area_percent_of_strongest": null, "kinetic_energy_and_motion": "Ba 67%, O 24%"}, {"frequency_cm-1": 92, "symmetry": "A1", "area_percent_of_strongest": null, "kinetic_energy_and_motion": "Ba 99%"}, {"frequency_cm-1": 96, "symmetry": "E", "area_percent_of_strongest": null, "kinetic_energy_and_motion": "Ba 70%"}, {"frequency_cm-1": 103, "symmetry": "B1", "area_percent_of_strongest": null, "kinetic_energy_and_motion": "Cu 92%"}, {"frequency_cm-1": 109, "symmetry": "A1", "area_percent_of_strongest": null, "kinetic_energy_and_motion": "Ba 92%"}, {"frequency_cm-1": 110, "symmetry": "E", "area_percent_of_strongest": null, "kinetic_energy_and_motion": "Ba 46%, O 33%, Cu 19%"}, {"frequency_cm-1": 117, "symmetry": "B2", "area_percent_of_strongest": null, "kinetic_energy_and_motion": "Cu 76%, Ba 21%"}, {"frequency_cm-1": 135, "symmetry": "E", "area_percent_of_strongest": null, "kinetic_energy_and_motion": "Ba 47%, O 25%, Cu 23%"}, {"frequency_cm-1": 153, "symmetry": "B2", "area_percent_of_strongest": null, "kinetic_energy_and_motion": "Ba 81%"}, {"frequency_cm-1": 157, "symmetry": "B1", "area_percent_of_strongest": null, "kinetic_energy_and_motion": "O 78%, Si 16%"}, {"frequency_cm-1": 167, "symmetry": "B2", "area_percent_of_strongest": null, "kinetic_energy_and_motion": "Ba 40%, O 35%"}, {"frequency_cm-1": 178, "symmetry": "A1", "area_percent_of_strongest": null, "kinetic_energy_and_motion": "O 66%, Si 33%; shifts Si₂O₇ groups"}, {"frequency_cm-1": 179, "symmetry": "E", "area_percent_of_strongest": null, "kinetic_energy_and_motion": "O 80%, Si 16%"}, {"frequency_cm-1": 189, "symmetry": "E", "area_percent_of_strongest": null, "kinetic_energy_and_motion": "O 54%, Si 31%; shifts Si₂O₇ groups"}, {"frequency_cm-1": 203, "symmetry": "E", "area_percent_of_strongest": null, "kinetic_energy_and_motion": "O 62%, Cu 28%"}, {"frequency_cm-1": 240, "symmetry": "A1", "area_percent_of_strongest": null, "kinetic_energy_and_motion": "O 84%; bends Si₂O₇ groups"}, {"frequency_cm-1": 242, "symmetry": "E", "area_percent_of_strongest": null, "kinetic_energy_and_motion": "Cu 56%, O 34%"}, {"frequency_cm-1": 257, "symmetry": "B1", "area_percent_of_strongest": null, "kinetic_energy_and_motion": "O 97%; bends Si₂O₇ groups"}, {"frequency_cm-1": 267, "symmetry": "A1", "area_percent_of_strongest": null, "kinetic_energy_and_motion": "O 94%; bends Si₂O₇ groups"}, {"frequency_cm-1": 272, "symmetry": "B2", "area_percent_of_strongest": null, "kinetic_energy_and_motion": "O 90%; bends Si₂O₇ groups"}, {"frequency_cm-1": 306, "symmetry": "E", "area_percent_of_strongest": null, "kinetic_energy_and_motion": "O 74%, Cu 22%"}, {"frequency_cm-1": 318, "symmetry": "E", "area_percent_of_strongest": null, "kinetic_energy_and_motion": "O 90%; bends Si₂O₇ groups"}, {"frequency_cm-1": 338, "symmetry": "B1", "area_percent_of_strongest": null, "kinetic_energy_and_motion": "O 93%; bends Si₂O₇ groups"}, {"frequency_cm-1": 338, "symmetry": "B2", "area_percent_of_strongest": null, "kinetic_energy_and_motion": "O 85%; bends Si₂O₇ groups"}, {"frequency_cm-1": 385, "symmetry": "E", "area_percent_of_strongest": null, "kinetic_energy_and_motion": "O 94%; bends Si₂O₇ groups"}, {"frequency_cm-1": 440, "symmetry": "B2", "area_percent_of_strongest": null, "kinetic_energy_and_motion": "O 94%; bends Si₂O₇ groups"}, {"frequency_cm-1": 442, "symmetry": "B1", "area_percent_of_strongest": null, "kinetic_energy_and_motion": "O 61%, Si 38%; bends Si₂O₇ groups"}, {"frequency_cm-1": 450, "symmetry": "A1", "area_percent_of_strongest": null, "kinetic_energy_and_motion": "O 99%; bends Si₂O₇ groups"}, {"frequency_cm-1": 456, "symmetry": "E", "area_percent_of_strongest": null, "kinetic_energy_and_motion": "O 60%, Si 38%; bends Si₂O₇ groups"}, {"frequency_cm-1": 511, "symmetry": "E", "area_percent_of_strongest": null, "kinetic_energy_and_motion": "O 76%, Si 22%; bends Si₂O₇ groups"}, {"frequency_cm-1": 529, "symmetry": "E", "area_percent_of_strongest": null, "kinetic_energy_and_motion": "O 76%, Si 19%; bends Si₂O₇ groups"}, {"frequency_cm-1": 556, "symmetry": "B2", "area_percent_of_strongest": null, "kinetic_energy_and_motion": "O 80%, Si 19%; bends Si₂O₇ groups"}, {"frequency_cm-1": 559, "symmetry": "A1", "area_percent_of_strongest": null, "kinetic_energy_and_motion": "O 69%, Si 31%; bends Si₂O₇ groups"}, {"frequency_cm-1": 631, "symmetry": "A1", "area_percent_of_strongest": null, "kinetic_energy_and_motion": "Si 55%, O 44%; stretches Si–O symmetrically"}, {"frequency_cm-1": 645, "symmetry": "B2", "area_percent_of_strongest": null, "kinetic_energy_and_motion": "Si 55%, O 45%; stretches Si–O symmetrically"}, {"frequency_cm-1": 823, "symmetry": "E", "area_percent_of_strongest": null, "kinetic_energy_and_motion": "O 84%, Si 16%; stretches Si–O"}, {"frequency_cm-1": 886, "symmetry": "E", "area_percent_of_strongest": null, "kinetic_energy_and_motion": "O 55%, Si 45%; stretches Si–O antisymmetrically"}, {"frequency_cm-1": 896, "symmetry": "B1", "area_percent_of_strongest": null, "kinetic_energy_and_motion": "O 60%, Si 40%; stretches Si–O antisymmetrically"}, {"frequency_cm-1": 899, "symmetry": "B2", "area_percent_of_strongest": null, "kinetic_energy_and_motion": "O 78%, Si 22%; stretches Si–O symmetrically"}, {"frequency_cm-1": 904, "symmetry": "A1", "area_percent_of_strongest": null, "kinetic_energy_and_motion": "O 81%, Si 19%; stretches Si–O symmetrically"}, {"frequency_cm-1": 945, "symmetry": "E", "area_percent_of_strongest": null, "kinetic_energy_and_motion": "O 80%, Si 20%; stretches Si–O antisymmetrically"}, {"frequency_cm-1": 976, "symmetry": "B2", "area_percent_of_strongest": null, "kinetic_energy_and_motion": "O 53%, Si 47%; stretches Si–O antisymmetrically"}, {"frequency_cm-1": 977, "symmetry": "E", "area_percent_of_strongest": null, "kinetic_energy_and_motion": "O 64%, Si 36%; stretches Si–O antisymmetrically"}, {"frequency_cm-1": 994, "symmetry": "A1", "area_percent_of_strongest": null, "kinetic_energy_and_motion": "O 55%, Si 45%; stretches Si–O antisymmetrically"}], "optical_modes_by_where_symmetry_allows_them": {"Raman": "10A1 + 7B1", "Raman and infrared": "10B2 + 18E", "neither Raman nor infrared": "6A2"}, "mean_electronic_permittivity_in_PBEsol": null}, "structure": {"cell": {"a": 8.331, "c": 5.28}, "sites": [["Ba", "4e", 0.1671, 0.6671, 0.4918], ["Cu", "2a", 0, 0, 0], ["Si", "4e", 0.3658, 0.8658, 0.0235], ["O", "2c", 0, 0.5, 0.8716], ["O", "4e", 0.3662, 0.8662, 0.72], ["O", "8f", 0.0788, 0.1974, 0.846]], "relaxed_in": "r²SCAN", "starting_structure": "a measured one from the Crystallography Open Database"}, "ground_state": {"method": "r²SCAN", "program": "dft", "energy_above_hull_meV_per_atom": 25, "magnetic_order": "antiferromagnetic"}, "notes_on_the_results": {"notes": ["By the unsettled areas, the line of largest area, at 559 cm⁻¹ and of symmetry A1, has an efficiency of 1426 × 10⁻⁹ per cm and steradian, and 23% of the area of all the transverse lines. Together, they have 6257 × 10⁻⁹ per cm and steradian.", "In the vibration at 559 cm⁻¹, with the largest move of an atom taken as 0.1 Å, the first-order changes of length include +0.09 Å for Cu–O (1.95 Å long) and −0.07 to +0.01 Å for Ba–O (2.64 to 2.99 Å long, and changing most at 2.81).", "For the three strongest lines by the unsettled areas, the sites with at least 15% of the kinetic energy are: O3 (44%) and Si (31%) in the A1 line at 559 cm⁻¹; O3 (93%) in the A1 line at 267 cm⁻¹; Si (55%) and O3 (20%) in the B2 line at 645 cm⁻¹. An element's sites are numbered in the structure's order.", "With a least direct gap of only 0.76 eV in PBEsol, the Raman strengths are rough, and in our test a gap of 1.2 eV gave ZnO the wrong strongest line. They grow fast as a gap narrows, so any error in the gap shows in them, and a laser of 2.33 eV that is near the real gap, or above it, gives other strengths, by resonance.", "Polar modes are given at their transverse frequencies, with only the Raman area that is scattered within about 15 cm⁻¹ of those. Their longitudinal and oblique waves scatter at other frequencies, up to 1037 cm⁻¹, and are left out of the lines, the total and the shares.", "A separate calculation of its harmonic spectrum, by frozen waves, found no imaginary mode at its own wavevectors.", "The remaining notes are on the crystal's structure and ground state.", "Without a U, the gap in r²SCAN of a compound with moments on an open d shell can be several times too narrow."]}, "run_times": {"this_property": ["r²SCAN finite-difference Γ-point phonons with their ground state (24 atoms, 54 k-points, spin-polarised): 28 min on 16 vCPUs (AMD EPYC).", "PBEsol single point, 2 runs (24 atoms, spin-polarised): 18 s (24 k-points) and 23 s (54 k-points) on 4 vCPUs (AMD EPYC).", "PBEsol single point (24 atoms, 175 k-points, spin-polarised): 22 s on 16 vCPUs (AMD EPYC).", "PBEsol DFPT Raman tensors and χ⁽²⁾ with their ground state (24 atoms, 45 k-points, 96-point k-mesh for the field's response in a reduced basis, spin-polarised): 16 min on 16 vCPUs (AMD EPYC).", "PBEsol DFPT permittivity and Born charges with their ground state (24 atoms, 54 k-points, further k-points of its own for the field's response, spin-polarised): 65 s on 16 vCPUs (AMD EPYC).", "PBEsol single point with band energies, 3 runs (24 atoms, 175 k-points, spin-polarised): from 27 s (bands at 27 k-points) to 38 s (bands at 71 k-points) on 16 vCPUs (AMD EPYC), summing to 1.7 min.", "Together these used 13 vCPU-hours."]}}